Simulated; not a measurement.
{"formula": "CsNa2NpO5", "space_group": "Immm", "property": "orbital make-up of the electronic states", "method": {"name": "r²SCAN, with Löwdin's projections of the states", "program": "our DFT code", "known_error": "In our tests on 61 crystals, our DFT code and VASP agreed within 0.05 eV on a centre and 1 point on a share nine times in ten, but another choice of orbitals often changes a share by 10 to 60% of itself, and typically moves a centre by 0.1 eV, or by 0.3 for an early metal's d and 0.7 for a metal's p."}, "notes": ["Our DFT code projects the states on free atoms' orbitals, made orthogonal by Löwdin's method, and our own script averages over energy, so counts and shares are approximate.", "A shell's centre is the mean energy of the middle 80% of its filled states, over all its element's atoms, and its marks are the means around their 10% and 90% points. Its count includes its share of the bonds, so a formally empty shell has one too.", "What a shell has below the lowest energy that is counted, as in the 2s bands of N, O and F, is left out, so its count can be short.", "Energies are from the valence-band top, and states are counted down to −12 eV, or −17 for Cs 5p. A shell may have gaps between its marks, so its centre is a mean and needn't be a level. Weight in a distant band can pull a mark far out, and the centre too.", "In reality the 5f states of Np are much changed by spin–orbit coupling and by correlation, which are left out, so their figures are only a rough guide.", "The shares of the highest filled and the lowest empty state are means over any states that are degenerate with them. Those within 0.3 eV can differ, since a flatter band nearby can outweigh that state.", "The rest of the states lies in shells that aren't named, such as most elements' outer s, or in no orbital, as between the atoms. Most metals' empty p shells aren't projected on, so their neighbours' counts and shares take in part of that weight.", "The empty d shell of Cs isn't projected on, so the other atoms' shares take in part of that weight.", "The d shell of Np is wide enough to take in part of the neighbours' states, so its weight in the filled states can be too high.", "These states are calculated without spin–orbit coupling, which would split Cs 5p.", "The remaining notes are on the crystal's structure and ground state.", "Where empty 5f levels set the gap, that in r²SCAN can be far narrower than a hybrid functional's, and we haven't tested it against measurement.", "With spin–orbit coupling a gap in r²SCAN is usually too narrow, so it needn't be nearer the real one than the gap without."], "values": {"filled_shells": {"Cs 5p": {"electrons_per_atom": 5.9, "centre_eV": -7.05, "lower_mark_eV": -7.2, "upper_mark_eV": -5.8}, "Np 6d": {"electrons_per_atom": 1.8, "centre_eV": -3.34, "lower_mark_eV": -4.8, "upper_mark_eV": -2.5}, "Np 5f": {"electrons_per_atom": 3.6, "centre_eV": -2.15, "lower_mark_eV": -3.0, "upper_mark_eV": -0.7}, "O 2p": {"electrons_per_atom": 4.7, "centre_eV": -2.14, "lower_mark_eV": -3.6, "upper_mark_eV": -0.5}}, "shares_within_0.3_eV_of_the_valence_band_top_percent": {"O 2p": 80, "Np 5f": 10, "the rest": 10}, "shares_within_0.3_eV_of_the_conduction_band_bottom_percent": {"Np 5f": 99}, "shares_of_the_highest_filled_state_percent": {"O 2p": 82, "Np 5f": 9, "the rest": 10}, "shares_of_the_lowest_empty_state_percent": {"Np 5f": 100}}, "structure": {"cell": {"a": 4.429, "b": 6.319, "c": 10.522}, "sites": [["Cs", "2a", 0, 0, 0], ["Na", "4j", 0.5, 0, 0.2731], ["Np", "2c", 0.5, 0.5, 0], ["O", "2d", 0.5, 0, 0.5], ["O", "8l", 0, 0.2118, 0.3676]], "relaxed_in": "r²SCAN", "starting_structure": "a calculated one from the Alexandria database"}, "ground_state": {"method": "r²SCAN", "program": "our DFT code", "energy_above_hull_meV_per_atom": 30, "magnetic_order": "none"}, "notes_on_the_results": {"notes": ["The highest energy at which Cs 5p holds most of the states is −6.77 eV, and the next band begins 2.75 eV above that."]}, "run_times": {"this_property": ["Our DFT code, r²SCAN single point with density of states (9 atoms, 6×6×6 k-mesh, 14×14×14 k-mesh for the density of states): 13 s on 16 vCPUs (AMD EPYC)."]}}